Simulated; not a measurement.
{"formula": "Cs4PbBr6", "space_group": "R-3c", "property": "vacancy", "of": {"defect": "Pb vacancy", "charge": 0}, "method": {"name": "r²SCAN+rVV10 supercell, relaxed in a fixed cell", "program": "dft", "known_error": "In 25 pure metals the vacancy's energy was 0.3 eV from the measured one on average and up to 1.1 eV off, and five vacancies other than O's in compounds with a gap were 0.2 to 1.1 eV too low; no alloy or metallic compound was checked, and of magnetic compounds only two oxides, whose O vacancies were 0.3 and 0.9 eV too high."}, "notes": ["It is in a supercell of 66 atoms that repeats every 13.6 Å.", "In the compound the chemical potential of Pb is at most its element's, and wherever it is lower, the vacancy costs less by as much.", "Only the neutral defect was calculated, though in a crystal with a gap a charged one may cost less.", "The values leave out spin–orbit coupling.", "The remaining notes are on the crystal's structure and ground state.", "Without spin–orbit coupling, the gap in r²SCAN+rVV10 of a halide of Tl or Pb is typically about 10% too narrow.", "With spin–orbit coupling a gap in r²SCAN+rVV10 is usually too narrow, so it needn't be nearer the real one than the gap without."], "caution": "Some of these results are doubtful; see the notes after them.", "structure": {"cell": {"a": 13.597, "c": 17.244}, "sites": [["Cs", "6a", 0, 0, 0.25], ["Cs", "18e", 0.3769, 0, 0.25], ["Pb", "6b", 0, 0, 0], ["Br", "36f", 0.0297, 0.1948, 0.398]], "relaxed_in": "r²SCAN+rVV10", "starting_structure": "a measured one from the Crystallography Open Database"}, "values": {"formation_energy_with_its_atom_put_in_its_element_eV": 4.97, "the_same_with_no_atom_moved_eV": 5.56, "element_as": "fcc Pb (space group Fm-3m)", "change_of_net_moment_muB": 2.0}, "ground_state": {"method": "r²SCAN+rVV10", "program": "dft", "energy_above_hull_meV_per_atom": 0, "magnetic_order": "none"}, "notes_on_the_results": {"notes": ["Relaxing moves the nearest atoms: 6 Br by 0.33 Å outwards.", "The crystal's gap in r²SCAN+rVV10 is 4.20 eV, and the vacancy leaves 2.0 empty states about 0.2 eV above the valence band.", "Many real oxides, nitrides and halides trap a hole on one or two anions beside a cation's vacancy, and a functional without exact exchange tends to spread it. So such a vacancy's empty levels may lie much deeper in the gap, and nothing here shows that it is a shallow acceptor.", "A learned potential (PET-OMat) gave DFT its first guess, and found no other low minimum by pushing the atoms around this vacancy. From the undistorted crystal, DFT reached the same energy. Two further starting structures for DFT had a new bond between two of the vacancy's anions. Those gave no clearly lower form."]}, "run_times": {"this_property": ["The learned potential PET-OMat, relaxations of a supercell with a vacancy (65 atoms, 1 defect position): 25 s on 16 vCPUs (Intel Xeon).", "r²SCAN+rVV10 relaxation in a fixed cell, 9 runs (9 k-points): from 30 s (66 atoms, 5 steps) to 4.0 min (65 atoms, spin-polarised, 6 steps) on 16 vCPUs, summing to 19 min.", "r²SCAN+rVV10 single point, 16 runs (65 atoms, 9 k-points, spin-polarised): 43 s to 2.6 min each on 16 vCPUs, summing to 22 min.", "r²SCAN+rVV10 single point (22 atoms, 27 k-points): 21 s on 4 vCPUs (AMD EPYC).", "Together these used 11 vCPU-hours.", "Its runs, timed or not, include those on the perfect crystal, but not any shared ones behind its element's energy."]}}